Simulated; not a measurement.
{"formula": "Ag2CdSiTe2Se2", "space_group": "C2", "property": "point defect", "of": {"defect": "Cd vacancy"}, "method": {"name": "DD-RSH-CAM supercell at one k-point, with the atoms held where r²SCAN+rVV10 left them after a search in PBEsol, and corrected for its size", "program": "VASP 6.6.1, with our DFT code for the band gap and the permittivities, and pydefect 0.10.1 for the correction"}, "notes": ["Charges from +2 to −2 were calculated, in a supercell of 48 atoms whose images lie 11.4 Å apart. There, at one mean-value k-point, away from Γ, VASP relaxed 22 defect structures with PBEsol, and then, with r²SCAN+rVV10, the best at each charge that the defect held. A relaxation stops, often at its first step in the second functional, once it is predicted to gain under 4 meV more in the first or 8 meV in the second, and that gain is counted. One that runs out of steps may have up to 50 meV left. The size correction (after Kumagai and Oba) uses a static permittivity of 10.2 to 11.5 by axis.", "The remaining notes are on the crystal's structure and ground state.", "r²SCAN+rVV10 puts Cu's and Ag's filled d levels too high, so such a compound's gap is typically 0.6 to 1.1 eV too narrow, and can close.", "With spin–orbit coupling a gap in r²SCAN+rVV10 is usually too narrow, so it needn't be nearer the real one than the gap without."], "caution": "Some of these results are doubtful; see the notes after them.", "structure": {"cell": {"a": 13.541, "b": 6.044, "c": 6.004, "beta": 114.75}, "sites": [["Ag", "4c", 0.2487, 0, 0.2842], ["Cd", "2a", 0, 0.533, 0], ["Si", "2b", 0, 0.051, 0.5], ["Te", "4c", 0.1277, 0.8039, 0.8387], ["Se", "4c", 0.1102, 0.253, 0.3738]], "relaxed_in": "r²SCAN+rVV10", "starting_structure": "a calculated one from the Open Quantum Materials Database"}, "values": {"stable_charges": null, "transition_levels": null}, "ground_state": {"method": "r²SCAN+rVV10", "program": "our DFT code", "energy_above_hull_meV_per_atom": 60, "magnetic_order": "none"}, "notes_on_the_results": {"notes": ["VASP then ran DD-RSH-CAM on three of the defect's structures and on the perfect cell, with the atoms held. Those are the states that were stable in r²SCAN or might become so, and the hybrid hasn't tested any other charge. The valence-band top is the perfect cell's highest level, moved by r²SCAN's step from its k-point to the true top, and the gap of 1.6 eV is DD-RSH-CAM's by our DFT code. These values leave out spin–orbit coupling, which narrows the ground state's gap by 0.11 eV. DD-RSH-CAM's share of exact exchange falls from 100% at short range to 12% at long range, which is the inverse of the crystal's electronic permittivity, and is half way between at 0.4 Å.", "Its levels in DD-RSH-CAM aren't settled, since at a charge of 0 and −1 a carrier has a wide orbital, which in so small a cell gains up to 0.2 eV too much by exchange with itself.", "Counting from the valence-band top, the study from r²SCAN+rVV10's energies, in HSE06's gap of 1.3 eV, has (0/−1) at 0.10 eV; (−1/−2) at 0.37 eV. That puts (0/−1) 1.23 eV and (−1/−2) 0.95 eV below HSE06's conduction-band bottom.", "These further numbers aren't settled. By DD-RSH-CAM's own states, at 0, −1 and −2, (0/−1) lies 0.31 eV above the valence-band top, and (−1/−2) lies 0.66 eV above the valence-band top. The energy of so spread a hole depends on the cell. At its one k-point, the perfect crystal's highest filled level lies 0.14 eV below the valence-band top, and the hole gains up to 0.20 eV by exchange with itself."], "on_the_method": {"known_error": "This sort of defect wasn't checked systematically, but donors' levels deeper than 0.1 eV were 0.4 eV from measured ones on average, and anion vacancies' 0.2 eV."}}, "run_times": {"this_property": ["Our DFT code, r²SCAN DFPT permittivity and Born charges with their ground state (8 atoms, 96 k-points, 320-point k-mesh for the density and further k-points of its own for the field's response): 3.1 min on 4 vCPUs (AMD EPYC 9R05).", "Our DFT code, RPA@r²SCAN dielectric matrix at one q-point with its ground state (8 atoms, 4 k-points, 931 empty bands, 150 eV screening cutoff): 25 s on 16 vCPUs (AMD EPYC).", "Our DFT code, DD-RSH-CAM single point (8 atoms, 75 k-points): 2.2 min on 16 vCPUs (Intel Xeon).", "Our DFT code, DD-RSH-CAM's screened stand-in single point with band energies (8 atoms, 75 k-points, bands at 2 k-points): 3.2 min on 16 vCPUs (AMD EPYC).", "Our DFT code, r²SCAN single point, 2 runs (8 atoms): 10 s (48 k-points) and 22 s (200 k-points) on 4 vCPUs.", "Our DFT code, r²SCAN single point with band energies, 3 runs (8 atoms, 96 k-points): from 16 s (bands at 17 k-points) to 44 s (bands at 180 k-points) on 4 vCPUs, summing to 96 s.", "Our DFT code, HSE06 single point with band energies (8 atoms, 75 k-points, bands at 2 k-points): 2.4 min on 16 vCPUs (AMD EPYC).", "Our DFT code, HSE06 single point (8 atoms, 75 k-points): 1.8 min on 16 vCPUs (AMD EPYC).", "Our DFT code, r²SCAN single point with band energies (8 atoms, 100 k-points, bands at 4 k-points): 16 s on 4 vCPUs (AMD EPYC).", "Our DFT code, r²SCAN DFPT Γ-point phonons, permittivity and Born charges with their ground state (8 atoms, 96 k-points, 648-point k-mesh for the density and further k-points of its own for the field's response): 3.2 min on 16 vCPUs (AMD EPYC).", "pydefect, finite-size charge corrections, 18 runs: 2 to 3 s each on 4 vCPUs, summing to 37 s.", "Its runs, timed or not, include those on the perfect crystal, and the semilocal search for the defect's structures."]}}